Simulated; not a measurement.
{"formula": "Ba2Au2SbAs", "space_group": "P-6m2", "property": "Mössbauer parameters", "of": {"nucleus": "121Sb"}, "method": {"name": "r²SCAN+rVV10", "program": "dft", "known_error": "In our tests its isomer shifts missed 16 measured ones by 0.5 mm/s on average, and its quadrupole couplings missed 83 measured ones of various elements, three of them Sb's, by 10% in the median."}, "notes": ["The parameters are for atoms at rest. Velocities are for the γ ray of 37.13 keV. The coupling is eQVzz, for the ground level's tabulated quadrupole moment Q of −543 mb (Stone, IAEA, INDC(NDS)-0833, 2021).", "The isomer shift is against InSb, from the density at the nucleus by a straight line that is fitted to the measured shifts of 16 sites. In our tests that line put InSb itself at +0.47 mm/s, and not at zero. How well it ranks similar crystals hasn't been tested.", "Spin–orbit coupling is left out, which can move the gradients at and beside Au and Sb. In our tests it moved some heavy elements' by next to nothing, and Bi's in Bi₂Se₃ by over half."], "caution": "The crystal's structure or ground state is in some doubt; see the notes after the results.", "values": {"sites": {"Sb": {"isomer_shift_mm_per_s": 1.28, "quadrupole_coupling_mm_per_s": 9.27, "Vzz_1e21_V_per_m2": -21.2, "asymmetry": 0, "Vzz_axis": "along c"}}}, "structure": {"cell": {"a": 4.67, "c": 9.172}, "sites": [["Ba", "2g", 0, 0, 0.24], ["Au", "1c", "1/3", "2/3", 0], ["Au", "1f", "2/3", "1/3", 0.5], ["Sb", "1d", "1/3", "2/3", 0.5], ["As", "1e", "2/3", "1/3", 0]], "relaxed_in": "r²SCAN+rVV10", "starting_structure": "a calculated one from the Open Quantum Materials Database"}, "ground_state": {"method": "r²SCAN+rVV10", "program": "dft", "energy_above_hull_meV_per_atom": 14, "magnetic_order": "none"}, "notes_on_the_results": {"notes": ["By Löwdin's projections, Sb's valence shell holds 1.56 s and 3.92 p electrons, of which the p orbital along the axis of Vzz holds 1.44 electrons, and the two across it 1.24 each on average. These counts move charge from anions to cations, so they compare only between sites with like neighbours, and to about 0.03 electron. In our tests an imbalance of under 0.2 electron followed the gradient poorly. In a few test crystals an s electron was worth about −19 mm/s of shift, and a p electron +1.", "The remaining notes are on the crystal's structure and ground state.", "The ground state's bands, in r²SCAN+rVV10, touch or overlap only slightly, and that functional can close a real gap."]}, "run_times": {"this_property": ["r²SCAN+rVV10 single point with electric field gradients (6 atoms, 2,700 k-points): 21 s on 16 vCPUs (AMD EPYC).", "r²SCAN+rVV10 single point with electric field gradients (6 atoms, 1,372 k-points): 33 s on 4 vCPUs (AMD EPYC).", "r²SCAN+rVV10 single point (6 atoms, 726 k-points): 29 s on 4 vCPUs (AMD EPYC).", "Together these used 9.7 vCPU-minutes."]}}